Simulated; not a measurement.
{"formula": "BaSrAl2Si2", "space_group": "P-3m1", "property": "Bader charges", "method": {"name": "r²SCAN, with Bader's analysis of the density", "program": "our DFT code", "known_error": "In our tests on over 100 crystals, our DFT code's and VASP's mean charges of an element differed by 0.01 e in the median, and by about 0.3 e at most, in perchlorates, where our DFT code's match a calculation with all the electrons."}, "notes": ["A Bader charge is not an oxidation state: in a salt it's usually smaller, and in an alloy it also counts how the atoms share the space.", "Our own script averages the atoms' charges, and gives any maximum of the density on a bond between two like atoms of a non-metal or metalloid to those atoms.", "Electrons between the atoms, as in an electride, count as an atom's unless the density has a maximum there."], "structure": {"cell": {"a": 4.269, "c": 10.034}, "sites": [["Ba", "1a", 0, 0, 0], ["Sr", "1b", 0, 0, 0.5], ["Al", "2d", "1/3", "2/3", 0.2564], ["Si", "2d", "1/3", "2/3", 0.7343]], "relaxed_in": "r²SCAN", "starting_structure": "a calculated one from the Alexandria database"}, "values": {"mean_charges_e": {"Ba": 1.13, "Sr": 1.34, "Al": 1.17, "Si": -2.41}, "mean_basin_volumes_Å3": {"Ba": 29.4, "Sr": 20.6, "Al": 15.2, "Si": 39.0}}, "ground_state": {"method": "r²SCAN", "program": "our DFT code", "energy_above_hull_meV_per_atom": 1, "magnetic_order": "none"}, "run_times": {"this_property": ["Our DFT code, r²SCAN single point with Bader charges (6 atoms, 576 k-points): 11 s on 4 vCPUs (AMD EPYC)."]}}